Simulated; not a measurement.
{"formula": "SrBi2As2", "space_group": "R-3m", "property": "band gap", "method": {"name": "HSE06, without phonons or spin–orbit coupling, but for the values that name the coupling", "program": "dft", "known_error": "In our tests HSE06 closed several narrow gaps, of up to 0.3 eV, and an optical one of 0.75 eV. A zero can also be false where the real crystal has a lower symmetry."}, "values": {"band_gap_eV": 0.0, "band_gap_with_spin_orbit_eV": 0.0}, "structure": {"cell": {"a": 4.591, "c": 24.702}, "sites": [["Sr", "3a", 0, 0, 0], ["Bi", "6c", 0, 0, 0.2133], ["As", "6c", 0, 0, 0.4082]], "relaxed_in": "r²SCAN+rVV10", "starting_structure": "a calculated one from the Alexandria database"}, "ground_state": {"method": "r²SCAN+rVV10", "program": "dft", "energy_above_hull_meV_per_atom": 138, "band_gap_eV": 0.0, "band_gap_with_spin_orbit_eV": 0.0, "magnetic_order": "none"}, "notes_on_the_results": {"notes": ["When HSE06 is made self-consistent with spin–orbit coupling, there is still no gap."]}, "run_times": {"this_property": ["HSE06 single point with band energies (5 atoms, 108 k-points, bands at 6 k-points): 30 s on 16 vCPUs (Intel Xeon).", "r²SCAN+SOC single point with band energies (5 atoms, 196 k-points, with a search for the band edges over many further k-points): 9 s on 16 vCPUs (AMD EPYC).", "HSE06+SOC single point with band energies (5 atoms, 108 k-points, bands at 4 k-points): 2.8 min on 16 vCPUs (Intel Xeon).", "r²SCAN single point, 2 runs (5 atoms): 4 s (64 k-points) and 13 s (722 k-points) on 4 vCPUs.", "r²SCAN single point with band energies (5 atoms, 338 k-points, bands at 154 k-points): 29 s on 4 vCPUs (AMD EPYC).", "Together these used 57 vCPU-minutes."]}}